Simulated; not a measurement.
{"fragment": "H", "formula": "H", "covered_by": "H*, 14 in the cell, or 14.9 a nm²", "face": "NiAl(110)", "about": "Part of a network of reactions for the thermal atomic layer deposition of NiAl on itself. The slab was cut from the crystal at rev-vdW-DF2's lattice (a = 2.881 Å), and is 6.2 Å thick, with its lowest 50% of atoms held and Al and Ni outermost. In rev-vdW-DF2 it had the lowest surface energy of 8 endings of 5 low-index faces that aren't polar, each in its smallest cell, at chemical potentials midway between those of the film's equilibria with its two neighbouring solids. In rev-vdW-DF2's tests of this slab with Cl, CO and an adatom, a finer k-mesh than the energies' moved an energy of adsorption by up to 0.02 eV (1.2%), a wider cell (where the site was the same) by 0.01 eV (1.1%), and more held layers by 0.04 eV (2.9%), where the percentages are of those energies' mean size.", "method": "Plane-wave PAW DFT in our DFT code. rev-vdW-DF2 made the structures and vibrations, from starts that learned potentials proposed, and r²SCAN+rVV10, optB88-vdW and RPBE are single points on those structures. optB88-vdW is close kin to rev-vdW-DF2, so their agreement shows little. RPBE has no dispersion, so it binds large fragments too weakly, to the slab and to each other. A star marks what is adsorbed. Energies are electronic, with no zero-point energy unless they say so. PET-MAD ran with D3 dispersion. The slab is Al32Ni32, with its lowest 32 atoms held, in a cell of 0.94 nm² by 20 Å, with a dipole correction. Its k-mesh is 2×2 shifted for structures and 3×3 for energies, which are extrapolated from a Gaussian smearing of 0.2 eV. Each energy had a search for lower electronic states. rev-vdW-DF2's also tested for a magnet, and the other methods have spin only where it found one. In a bond or a structure the slab's atoms are marked (s) and the layer's (l), and z is from the slab's highest atom under the layer alone. Atoms count as bonded within 1.22 times the sum of their covalent radii plus 0.1 Å, and hollows of different stacking aren't told apart. Wavenumbers are with the slab held still, so by the reduced mass the stretch of a bond to one of its atoms is too low, by up to about half where that atom is much the lighter. The layer is held still too, so the stretch of a heavy atom's bond to one of its light atoms can be several times too low. The layer's copies are spectators, and whatever the equation names is added to them. Every structure has that same count, which stay whole on the slab but are arranged anew, and its energy is taken against the layer alone, as its own search arranged it, which needn't be the lowest way. What is added can squeeze the spectators into the rest of a small cell, which can cost more than on a wide face at this coverage. Only a metal atom that is added, bare or in a complex, may bond to spectators, and not if one of its ligands is their like. Any other bond to one counts as another species, and so as another step. Whether such a layer would form, or last at a process's temperature, isn't tested here.", "the_layer_alone_in_rev-vdW-DF2": {"copies_by_their_bonds": {"H to 1 Al and 2 Ni": 6, "H to 1 Al and 1 Ni": 4, "H to 2 Al and 1 Ni": 4}}, "known_errors": ["Against 9 binding energies of H, O and small molecules on Ru, Rh and Ir, derived from measurements, the mean absolute error was 0.33 eV (29% of the mean size) in rev-vdW-DF2, 0.49 (43%) in r²SCAN+rVV10, 0.33 (29%) in optB88-vdW and 0.29 (25%) in RPBE. In rev-vdW-DF2, all of them were too strong. RPBE's error is mostly that of NH₃ and two alkanes, which it binds too weakly or not at all. In rev-vdW-DF2, 7 differences between them of over 0.2 eV (0.61 on average) were 25% off, and 100% had the right sign. So rev-vdW-DF2 missed our pass mark (0.2 eV and 25%, with differences under 50% off and 85% right in sign). Trends between faces are barely tested. No measured case had a halogen, a precursor or a large ligand, or was on Mo or a compound.", "That check is of clean faces. Among spectators only two values were checked, water's binding among O on Ru and CO's barrier to burning among O on Rh (with 0.44 of a layer, against the measured 0.5), and the mean absolute error was 0.18 eV (20% of the mean size) in rev-vdW-DF2, 0.33 (37%) in r²SCAN+rVV10, 0.18 (21%) in optB88-vdW and 0.27 (30%) in RPBE. These are too few for a pass.", "A lower arrangement may exist. A fragment that is no step's reactant has seldom had such a start.", "Of 161 random states and tops on covered faces, a search twice as long from another seed found one lower by over 0.1 eV for 29 (18%), by 1.12 eV at most, and only a higher one for 25. It found one for 1 of the 2 that had none.", "In 14 random cases with no spin in the narrower cells, VASP's r²SCAN+rVV10 gave the saddles' heights over their two ends within 0.008 eV of this program's on average (1.0% of their mean size), and 0.04 eV at worst."], "search": "The learned potential PET-MAD relaxed 72 starts, and then 32 changes to the lowest. Some were set aside, as it bonded to a spectator (5 starts). Another learned potential relaxed the lowest again. DFT relaxed 5 of the proposed structures.", "reaction": "0.5 H2(g) → H*", "its_energy_eV": {"covered": {"rev-vdW-DF2": -0.11, "r²SCAN+rVV10": -0.22, "optB88-vdW": -0.08, "RPBE": 0.01, "range": "0.23 eV, 219% of their mean size (0.14 eV without RPBE)", "signs": "too near zero to tell"}, "clean": {"rev-vdW-DF2": -0.31, "r²SCAN+rVV10": -0.45, "optB88-vdW": -0.25, "RPBE": -0.18}}, "rise_from_the_clean_face_eV": {"rev-vdW-DF2": 0.19, "r²SCAN+rVV10": 0.23, "optB88-vdW": 0.17, "RPBE": 0.18, "range": "0.06 eV, 31% of their mean size (0.06 eV without RPBE)", "signs": "agree"}, "in_rev-vdW-DF2": {"bonded": "H to 1 Al and 2 Ni", "bonded_on_the_clean_face": "H to 1 Al and 2 Ni", "bonds_to_the_slab_Å": {"H1–Ni(s)": [1.7, 1.7], "H1–Al(s)": [1.99]}, "bader_charge_e": -0.41, "work_function_eV": {"the_layer_alone": 4.64, "with_it": 4.64}, "wavenumbers_cm-1": "487 969 1138", "to_the_nearest_spectators_Å": ["H1–H(l) 2.61", "H1–H(l) 2.63", "H1–H(l) 2.88"], "structure_Å": "H1 0.00 0.00 0.70; Al(s) 1.45 -1.00 -0.23; Ni(s) 0.46 1.27 -0.34; Ni(s) -1.02 -0.96 -0.27; H(l) -1.27 -2.28 0.75; H(l) 0.74 2.53 0.75; H(l) 2.86 -0.18 0.95"}, "run_times": ["a search for a fragment's layers with the learned potential PET-MAD (86 atoms): 990 s on 16 vCPUs (AMD EPYC).", "anneals by molecular dynamics, and relaxations with a learned potential, and not DFT (78 atoms): 117 s on one shared H100.", "relaxations with a learned potential, and not DFT, 2 runs (78 to 79 atoms): 1 s each on one shared H100.", "rev-vdW-DF2 relaxation of a slab in our DFT code, 10 runs (78 to 79 atoms): 25 to 62 s each on 16 vCPUs (AMD EPYC, Intel Xeon).", "rev-vdW-DF2 single point on a slab in our DFT code, with a search for lower electronic states, 5 runs (78 to 79 atoms): 38 to 249 s each on 16 vCPUs (AMD EPYC, Intel Xeon).", "a search for a fragment's poses with the learned potential PET-MAD (65 atoms): 31 s on 16 vCPUs (AMD EPYC).", "a search for a fragment's poses among spectators with the learned potential PET-MAD (79 atoms): 493 s on 16 vCPUs (Intel Xeon).", "r²SCAN+rVV10 single point on a slab in our DFT code, with a search for lower electronic states, 2 runs (78 to 79 atoms): 58 to 380 s each on 16 vCPUs (AMD EPYC, Intel Xeon).", "optB88-vdW single point on a slab in our DFT code, with a search for lower electronic states, 2 runs (78 to 79 atoms): 22 to 29 s each on 16 vCPUs (AMD EPYC).", "RPBE single point on a slab in our DFT code, with a search for lower electronic states, 2 runs (78 to 79 atoms): 30 to 42 s each on 16 vCPUs (Intel Xeon).", "rev-vdW-DF2 force constants of an adsorbate by finite differences in our DFT code (79 atoms): 98 s on 16 vCPUs (Intel Xeon)."]}